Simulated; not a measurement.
{"formula": "Zr3Rh2IrGa3", "space_group": "P-62m", "property": "Bader charges", "method": {"name": "r²SCAN, with Bader's analysis of the density", "program": "our DFT code", "known_error": "In our tests on over 100 crystals, our DFT code's and VASP's mean charges of an element differed by 0.01 e in the median, and by about 0.3 e at most, in perchlorates, where our DFT code's match a calculation with all the electrons."}, "notes": ["A Bader charge is not an oxidation state: in a salt it's usually smaller, and in an alloy it also counts how the atoms share the space.", "Our own script averages the atoms' charges, and gives any maximum of the density on a bond between two like atoms of a non-metal or metalloid to those atoms.", "Electrons between the atoms, as in an electride, count as an atom's unless the density has a maximum there.", "The values leave out spin–orbit coupling."], "structure": {"cell": {"a": 7.169, "c": 3.442}, "sites": [["Zr", "3f", 0.3962, 0, 0], ["Rh", "2d", "1/3", "2/3", 0.5], ["Ir", "1a", 0, 0, 0], ["Ga", "3g", 0.7315, 0, 0.5]], "relaxed_in": "r²SCAN", "starting_structure": "a calculated one from the Open Quantum Materials Database"}, "values": {"mean_charges_e": {"Zr": 1.65, "Rh": -1.66, "Ir": -1.6, "Ga": -0.01}, "mean_basin_volumes_Å3": {"Zr": 13.7, "Rh": 22.0, "Ir": 22.2, "Ga": 15.3}}, "ground_state": {"method": "r²SCAN", "program": "our DFT code", "energy_above_hull_meV_per_atom": 27, "magnetic_order": "none"}, "run_times": {"this_property": ["Our DFT code, r²SCAN single point with Bader charges (9 atoms, 686 k-points): 39 s on 4 vCPUs (AMD EPYC)."]}}